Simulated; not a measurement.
{"formula": "BiInS", "space_group": "C2/m", "property": "lattice thermal conductivity", "of": {"temperature_K": 300}, "method": {"name": "the phonons' Boltzmann equation with three-phonon, four-phonon and isotope scattering, and wave-like tunnelling between branches, on forces from r²SCAN+rVV10", "program": "The DFT code, phono3py 4.13 and FourPhonon 1.3, with our own scripts for the force constants", "known_error": "In our test of r²SCAN+rVV10 near 300 K on 14 crystals of layers or chains, and none of molecules, it was typically a factor of 1.4 from the measured value, and mostly too high."}, "notes": ["The crystal is taken as perfectly ordered, and any mixing of its elements on one kind of site, as in a solid solution, would usually lower the conductivity, and greatly if their masses differ widely.", "The conductivity is a mean over directions, for the perfect lattice as it is at 0 K, whether or not that survives to this temperature.", "The force constants were fitted to the forces in 244 randomly displaced supercells, with Born charges found by perturbation theory with r²SCAN.", "Across weak bonds the value is the least sure: in three layered crystals, other random supercells moved it by 11 to 24%, and the ratio of the best direction to the worst by up to 37%.", "The strongest bonds set the cubic forces' share, which says little of a loosely held atom.", "The carriers' medians are weighted by the heat that each mode carries, and that of the free path needn't be the product of the other two. These medians follow whichever modes still carry the heat, so more scattering can raise them.", "The carriers' speed along a direction is only its part that way, and the figures that name no direction are of the mean.", "Branches are counted from the lowest at each wavevector.", "The phonons' mesh has 2,394 wavevectors, and a listed mode's share of the heat is that of all its equivalent wavevectors together. The modes nearest Γ also stand for the longer waves that the mesh misses, so their shares, and those of the lowest frequencies, depend on the mesh.", "Tunnelling between branches is in the conductivity, and is left out of the shares of the heat and of the medians.", "The grains' walls are taken to scatter every phonon. The values by axis within one grain have the bulk crystal's tunnelling.", "Wavevectors q are in the reciprocal axes of the conventional cell.", "The vibrations are calculated without spin–orbit coupling, which can shift them with such heavy atoms.", "The remaining notes are on the crystal's structure and ground state.", "The ground state's two gaps alone don't show whether spin–orbit coupling has inverted the bands.", "Without spin–orbit coupling, the gap in r²SCAN+rVV10 of a compound of Pb, Bi or Po can be far wider than the real one, as it is in PbTe and Bi₂Te₃.", "With spin–orbit coupling a gap in r²SCAN+rVV10 is usually too narrow, unless the bands are inverted, so it needn't be nearer the real one than the gap without."], "caution": "The crystal's structure or ground state is in some doubt; see the notes after the results.", "structure": {"cell": {"a": 12.484, "b": 4.084, "c": 7.803, "beta": 115.59}, "sites": [["Bi", "4i", 0.1512, 0, 0.4435], ["In", "4i", 0.1706, 0, 0.0924], ["S", "4i", 0.3873, 0, 0.1292]], "relaxed_in": "r²SCAN+rVV10", "starting_structure": "a calculated one from the Alexandria database"}, "values": {"conductivity_W_per_m_K": 3.1, "conductivity_by_axis_W_per_m_K": {"a": 1.3, "b": 6.2, "c": 2.0}, "principal_conductivities_W_per_m_K": [0.99, 2.0, 6.2], "isotopically_pure_conductivity_W_per_m_K": 3.1, "conductivity_in_100_nm_grains_W_per_m_K": 2.0, "conductivity_by_axis_within_one_100_nm_grain_W_per_m_K": {"a": 0.72, "b": 4.3, "c": 1.2}, "frequency_below_which_heat_is_carried_in_100_nm_grains_cm-1": {"50%": 34, "90%": 93}, "percent_of_heat_by_the_lowest_three_branches_in_100_nm_grains": 67, "lattice_thermal_diffusivity_mm2_per_s": 2.3, "isochoric_heat_capacity_MJ_per_m3_K": 1.32, "heat_carriers": {"median_free_path_nm": 37, "median_speed_km_per_s": 1.2, "median_lifetime_ps": 29, "percent_of_heat_capacity_that_carries_half_the_heat": 2.5}, "heat_carriers_along_the_best_direction": {"median_speed_km_per_s": 1.1, "median_lifetime_ps": 27, "percent_of_heat_capacity_that_carries_half_the_heat": 2.8}, "heat_carriers_along_the_worst_direction": {"median_speed_km_per_s": 0.84, "median_lifetime_ps": 43, "percent_of_heat_capacity_that_carries_half_the_heat": 0.32}, "frequency_below_which_heat_is_carried_cm-1": {"50%": 28, "90%": 85}, "percent_of_heat_by_frequency_cm-1": {"0 to 20": 34, "20 to 40": 38, "40 to 60": 13, "60 to 80": 2, "80 to 100": 7, "100 to 120": 0, "over 120": 5}, "percent_of_heat_by_branch": {"1": 22, "2": 28, "3": 26, "4": 5, "5": 4, "6": 1, "7 to 18": 13}, "modes_that_carry_the_most_heat": [{"branch": 3, "at": "q = (0, 1/19, 0)", "equivalent_wavevectors": 2, "frequency_cm-1": 13, "speed_km_per_s": 3.0, "lifetime_ps": 200, "percent_of_heat": 2.2}, {"branch": 3, "at": "q = (1/7, 1/19, −1/9)", "equivalent_wavevectors": 4, "frequency_cm-1": 16, "speed_km_per_s": 2.5, "lifetime_ps": 120, "percent_of_heat": 1.7}, {"branch": 1, "at": "q = (1/7, 1/19, 0)", "equivalent_wavevectors": 4, "frequency_cm-1": 8, "speed_km_per_s": 1.7, "lifetime_ps": 200, "percent_of_heat": 1.2}, {"branch": 3, "at": "q = (0, 1/19, 1/9)", "equivalent_wavevectors": 4, "frequency_cm-1": 17, "speed_km_per_s": 2.6, "lifetime_ps": 69, "percent_of_heat": 1.1}, {"branch": 3, "at": "q = (0, 0, 1/9)", "equivalent_wavevectors": 2, "frequency_cm-1": 9, "speed_km_per_s": 2.1, "lifetime_ps": 180, "percent_of_heat": 1.1}, {"branch": 2, "at": "q = (1/7, 0, −1/9)", "equivalent_wavevectors": 2, "frequency_cm-1": 7, "speed_km_per_s": 1.4, "lifetime_ps": 360, "percent_of_heat": 1.0}, {"branch": 3, "at": "q = (1/7, 1/19, 0)", "equivalent_wavevectors": 4, "frequency_cm-1": 16, "speed_km_per_s": 2.6, "lifetime_ps": 62, "percent_of_heat": 0.9}, {"branch": 2, "at": "q = (0, 1/19, 1/9)", "equivalent_wavevectors": 4, "frequency_cm-1": 10, "speed_km_per_s": 1.6, "lifetime_ps": 160, "percent_of_heat": 0.9}], "heat_capacity_weighted_anharmonic_linewidth_percent_of_frequency": 1.5, "cubic_forces_at_classical_thermal_displacements_percent_of_harmonic": 19, "four_phonon_percent_of_heat_carrying_phonons_scattering": 11, "tunnelling_percent_of_conductivity": 1}, "ground_state": {"method": "r²SCAN+rVV10", "program": "dft", "energy_above_hull_meV_per_atom": 50, "magnetic_order": "none"}, "notes_on_the_results": {"notes": ["The direction of the lowest principal value lies 10° from the normal to b and c.", "The conductivity would be 15% higher without four-phonon scattering, and 10% lower in the relaxation-time approximation.", "Our own correction for the longest sound waves, which phono3py's mesh samples poorly, gives 8% of the conductivity.", "By the fitted force constants, the lowest optical mode at Γ is 41 cm⁻¹, moving the atoms mostly along b, with 48% of its kinetic energy on In, 41% on Bi and 10% on S; and the lowest mode of the waves that double the cell, at the zone-boundary point q = (1, 0, 0), is 14 cm⁻¹, moving the atoms mostly along c, with 58% of its kinetic energy on Bi and 33% on In. Under 40 cm⁻¹ the fit can be off by tens of cm⁻¹, and can hide a weak instability.", "A separate calculation of its harmonic spectrum, by frozen waves, found no imaginary mode at its own wavevectors.", "The remaining notes are on the crystal's structure and ground state.", "The crystal lies 50 meV per atom above another structure of this formula, one built by analogy with a form of BiInTe, in space group Pnma."]}, "run_times": {"this_property": ["Drawing of randomly displaced supercells: 1 s on 4 vCPUs (AMD EPYC).", "r²SCAN+rVV10 single point, 156 runs: from 7 s (18 atoms, 3×3×3 k-mesh) to 17 s (30 atoms, 9 k-points) on 16 vCPUs, summing to 24 min.", "r²SCAN+rVV10 single point, 92 runs: from 6 s (18 atoms, 12 k-points) to 22 s (18 atoms, 18 k-points) on 4 vCPUs (AMD EPYC), summing to 23 min.", "r²SCAN DFPT permittivity and Born charges with their ground state (6 atoms, 240 k-points, further k-points of its own for the field's response): 50 s on 16 vCPUs (AMD EPYC).", "phono3py and FourPhonon, phonon Boltzmann transport with three-phonon scattering and randomly sampled four-phonon processes, after a fit of force constants to given forces (6 atoms, 2,394 three-phonon q-points): 8.1 min on 16 vCPUs (AMD EPYC).", "Together these used 10 vCPU-hours."]}}